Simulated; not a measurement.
{"material": "amorphous Al₀.₈Dy₀.₂O₁.₅ on Ge", "family": "amorphous insulators on silicon, germanium and other cubic channels", "design": {"channel": "Ge", "host": "Al", "guest": "Dy", "share": 0.2, "nitrogen": 0}, "what": "one periodic stack of amorphous Al₀.₈Dy₀.₂O₁.₅ and Ge(001), with two interfaces", "formula": "Al45Dy11Ge88O100", "method": "A stack is periodic, with two abrupt interfaces on Ge(001), and has no native oxide, interlayer, hydrogen or fixed charge. The insulator has just enough extra anions to take the electrons of the faces' cut bonds. The insulator was melted and quenched between the faces by the learned potential PET-MAD, with every mass set to 25 u, under restraints that keep the channel whole, its back bonds free of anions, the anions apart and the film unpolarised. Then r²SCAN relaxed it for up to about eight steps at one k-point, with the channel's inner planes held, and lined up the two sides by the potentials at their atoms. The insulator's edges are medians over 6 cells of the glass alone, which PET-MAD quenched and r²SCAN relaxed. They are from PBE0 with 1/ε∞ of exact exchange, in one snapshot of PET-MAD's zero-point and 300 K vibrations. The channel's edges are HSE06's at r²SCAN's lattice, with the valence edge raised as spin–orbit coupling raises r²SCAN's. The code is our DFT code, but for the channel's lattice and spin–orbit shift and the glass's ε∞, which are VASP's.", "check_against_measurements": {"summary": "This method failed its check, against internal photoemission from one group on 12 channels and photoemission from seven groups on silicon. Between channels, a change in the insulator's conduction edge over the channel's valence edge was 0.68 eV off (root mean square), where 0.5 was allowed and predicting no change gives 0.70. A change of insulator was 0.69 eV off for electrons, against 0.64, and 0.87 for holes, against 0.92. Without silica, both were about twice as far off as predicting no change. Against internal photoemission, the conduction edges of insulators other than silica lay 0.5 eV too low on silicon, on average, and 0.5 eV too high on germanium. Barriers for holes were 0.7 eV too high on average, and Al₂O₃'s and HfO₂'s on silicon 0.9 to 2.3 eV too high. Nine of the alloy channels weren't compared, SiGe among them. The channel's gap, which the barrier for electrons subtracts, is unchecked, as are the density, the permittivity and the bonds.", "properties": {}}, "known_limit": "Where our DFT code holds a lanthanide's 4f shell in the core, it uses pslibrary's PAW files with an added f projector. That projector was set by agreement with VASP, so a repeat in VASP isn't wholly independent.", "caveats": ["The potential feels no long-range field, and it sets where the ions near the interface end up, and so the interface's dipole. Melting eight pairs again in r²SCAN moved their mean barriers by up to 0.7 eV, and the standard errors leave that out.", "A stack has a gap if r²SCAN gives it over 0.3 eV at its one k-point. The others are averaged in, and the mean is unsound if they are the majority.", "The learned potential treated Dy as Y. DFT has Dy with its 4f shell in the core, so the edges leave out any 4f levels.", "By our own rule, a cell is partly crystallised if its cations' strongest Bragg peak is over half a perfect crystal's. Glassy ones have 0.15 to 0.4 of it, and some lie between.", "The hybrid's gaps of these glasses can miss those of real films by about 2 eV either way. Silica's is 9.9 eV against a measured 8.9 (Afanas'ev and Stesmans, 2000)."], "against_photoemission": "This very pair wasn't compared. In the check's Al₂O₃ on Ge, the insulator's conduction edge over the channel's valence edge is 0.58 eV above one group's measured value, and the barrier for holes is 0.48 eV above what follows from that group's gap of the insulator. This design may miss by another amount.", "this_stack": {"electron_barrier_ev": 3.086, "hole_barrier_ev": 3.12, "r2scan_gap_at_one_k_point_ev": 0.05}, "mean_of_all_stacks": {"electron_barrier_ev": 2.745, "hole_barrier_ev": 3.46, "percent_with_a_gap": 80.0}, "partly_crystallised": false, "strongest_bragg_peak_of_the_cations": 0.189, "mean_atom_of_the_channel_faces": {"bonds_to_insulator_anions": 2.062, "bonds_to_insulator_cations": 0.062, "bonds_along_the_face": 0.0, "share_with_under_four_bonds": 0.062}, "largest_force_left_ev_angstrom": 0.159, "quench_ps": 13.8, "structure_from_learned_potential": {"lattice_angstrom": [[11.361, 0.0, 0.0], [0.0, 11.361, 0.0], [0.0, 0.0, 31.108]], "sites_fractional": [["Ge", 0.0276, 0.9784, 0.4608], ["Ge", 0.217, 0.2, 0.4578], ["Ge", 0.997, 0.4766, 0.4624], ["Ge", 0.2888, 0.7623, 0.4624], ["Ge", 0.5084, 0.9869, 0.4514], ["Ge", 0.7774, 0.2713, 0.4552], ["Ge", 0.5383, 0.5157, 0.4507], ["Ge", 0.7571, 0.6961, 0.4865], ["Ge", 0.1282, 0.3642, 0.4138], ["Ge", 0.377, 0.1213, 0.4111], ["Ge", 0.1464, 0.8672, 0.4112], ["Ge", 0.3959, 0.6354, 0.4108], ["Ge", 0.6415, 0.3744, 0.4064], ["Ge", 0.8853, 0.1093, 0.4168], ["Ge", 0.6539, 0.8536, 0.417], ["Ge", 0.88, 0.63, 0.4186], ["Ge", 0.9986, 0.2452, 0.3675], ["Ge", 0.2546, 0.0001, 0.3642], ["Ge", 0.004, 0.7502, 0.3685], ["Ge", 0.2555, 0.5017, 0.3694], ["Ge", 0.5015, 0.2517, 0.3661], ["Ge", 0.7508, 0.9984, 0.3684], ["Ge", 0.5108, 0.7629, 0.3651], ["Ge", 0.7609, 0.5095, 0.3654], ["Ge", 0.125, 0.125, 0.3196], ["Ge", 0.375, 0.375, 0.3196], ["Ge", 0.125, 0.625, 0.3196], ["Ge", 0.375, 0.875, 0.3196], ["Ge", 0.625, 0.125, 0.3196], ["Ge", 0.875, 0.375, 0.3196], ["Ge", 0.625, 0.625, 0.3196], ["Ge", 0.875, 0.875, 0.3196], ["Ge", 0.0, 0.0, 0.2739], ["Ge", 0.25, 0.25, 0.2739], ["Ge", 0.0, 0.5, 0.2739], ["Ge", 0.25, 0.75, 0.2739], ["Ge", 0.5, 0.0, 0.2739], ["Ge", 0.75, 0.25, 0.2739], ["Ge", 0.5, 0.5, 0.2739], ["Ge", 0.75, 0.75, 0.2739], ["Ge", 0.125, 0.375, 0.2283], ["Ge", 0.375, 0.125, 0.2283], ["Ge", 0.125, 0.875, 0.2283], ["Ge", 0.375, 0.625, 0.2283], ["Ge", 0.625, 0.375, 0.2283], ["Ge", 0.875, 0.125, 0.2283], ["Ge", 0.625, 0.875, 0.2283], ["Ge", 0.875, 0.625, 0.2283], ["Ge", 0.0, 0.25, 0.1826], ["Ge", 0.25, 0.0, 0.1826], ["Ge", 0.0, 0.75, 0.1826], ["Ge", 0.25, 0.5, 0.1826], ["Ge", 0.5, 0.25, 0.1826], ["Ge", 0.75, 0.0, 0.1826], ["Ge", 0.5, 0.75, 0.1826], ["Ge", 0.75, 0.5, 0.1826], ["Ge", 0.125, 0.125, 0.137], ["Ge", 0.375, 0.375, 0.137], ["Ge", 0.125, 0.625, 0.137], ["Ge", 0.375, 0.875, 0.137], ["Ge", 0.625, 0.125, 0.137], ["Ge", 0.875, 0.375, 0.137], ["Ge", 0.625, 0.625, 0.137], ["Ge", 0.875, 0.875, 0.137], ["Ge", 0.0048, 0.9965, 0.0917], ["Ge", 0.2411, 0.2526, 0.0908], ["Ge", 0.9843, 0.5132, 0.0899], ["Ge", 0.2516, 0.75, 0.0909], ["Ge", 0.4938, 0.0047, 0.0919], ["Ge", 0.7536, 0.2486, 0.0918], ["Ge", 0.5076, 0.4991, 0.0903], ["Ge", 0.7505, 0.7499, 0.0873], ["Ge", 0.1035, 0.3752, 0.0483], ["Ge", 0.3655, 0.1256, 0.0467], ["Ge", 0.123, 0.871, 0.0447], ["Ge", 0.3772, 0.6227, 0.0457], ["Ge", 0.6573, 0.3945, 0.0462], ["Ge", 0.8771, 0.1181, 0.0485], ["Ge", 0.6206, 0.8865, 0.0454], ["Ge", 0.8559, 0.6182, 0.0339], ["Ge", 0.983, 0.2468, 0.9992], ["Ge", 0.2657, 0.9779, 0.9983], ["Ge", 0.0132, 0.7507, 0.9905], ["Ge", 0.2132, 0.5219, 0.0084], ["Ge", 0.504, 0.2682, 0.0187], ["Ge", 0.763, 0.9925, 0.9993], ["Ge", 0.4811, 0.7716, 0.0008], ["Ge", 0.7518, 0.423, 0.9639], ["Al", 0.3018, 0.9874, 0.6906], ["O", 0.7451, 0.7044, 0.9083], ["O", 0.5912, 0.1661, 0.991], ["O", 0.3205, 0.1988, 0.788], ["O", 0.2918, 0.6285, 0.6475], ["O", 0.2252, 0.4607, 0.9553], ["Al", 0.3794, 0.7699, 0.9102], ["O", 0.4145, 0.8905, 0.7074], ["O", 0.5094, 0.6561, 0.7435], ["Al", 0.9577, 0.5883, 0.6909], ["O", 0.1216, 0.557, 0.592], ["O", 0.4677, 0.6893, 0.8698], ["O", 0.6591, 0.9639, 0.718], ["O", 0.1076, 0.8098, 0.8536], ["O", 0.052, 0.1545, 0.9615], ["Dy", 0.5598, 0.9255, 0.6568], ["Al", 0.3489, 0.3708, 0.9444], ["Al", 0.1699, 0.8059, 0.7954], ["O", 0.4752, 0.3558, 0.7383], ["O", 0.6884, 0.7543, 0.6852], ["Al", 0.4106, 0.1596, 0.6452], ["Al", 0.7849, 0.8567, 0.9164], ["O", 0.6882, 0.0331, 0.8121], ["Dy", 0.1375, 0.1229, 0.8144], ["O", 0.0567, 0.8299, 0.9451], ["O", 0.7641, 0.0761, 0.9508], ["O", 0.1972, 0.4818, 0.8715], ["O", 0.504, 0.869, 0.7899], ["Dy", 0.0711, 0.2995, 0.7153], ["Al", 0.5616, 0.3918, 0.8862], ["Al", 0.8773, 0.3456, 0.631], ["O", 0.7117, 0.804, 0.5235], ["O", 0.2878, 0.7438, 0.7637], ["Al", 0.089, 0.3812, 0.8528], ["Al", 0.4043, 0.1951, 0.834], ["O", 0.647, 0.5704, 0.4898], ["Al", 0.6392, 0.1669, 0.9368], ["Al", 0.1439, 0.5988, 0.6475], ["O", 0.5212, 0.0842, 0.914], ["O", 0.4136, 0.8427, 0.5756], ["O", 0.4898, 0.3016, 0.5461], ["O", 0.9001, 0.686, 0.8273], ["O", 0.0651, 0.1067, 0.7478], ["O", 0.0228, 0.6952, 0.6572], ["O", 0.429, 0.3836, 0.9919], ["O", 0.9295, 0.4044, 0.5811], ["Al", 0.5459, 0.3939, 0.6906], ["O", 0.3801, 0.5154, 0.812], ["O", 0.1096, 0.2621, 0.5667], ["O", 0.4868, 0.3211, 0.6447], ["Dy", 0.7783, 0.4593, 0.5424], ["O", 0.868, 0.6196, 0.5175], ["O", 0.5328, 0.048, 0.5082], ["O", 0.0025, 0.8696, 0.4984], ["O", 0.9151, 0.7879, 0.5837], ["Dy", 0.0441, 0.7139, 0.5402], ["Dy", 0.9159, 0.1372, 0.9007], ["O", 0.7402, 0.3105, 0.8016], ["O", 0.6986, 0.3947, 0.6069], ["Dy", 0.5661, 0.4501, 0.7936], ["O", 0.9324, 0.0533, 0.5969], ["Al", 0.6472, 0.9299, 0.7733], ["Dy", 0.3269, 0.6432, 0.5811], ["O", 0.8709, 0.3109, 0.9644], ["O", 0.2487, 0.0226, 0.9444], ["O", 0.9365, 0.4213, 0.8456], ["Al", 0.7806, 0.0691, 0.6033], ["Al", 0.7509, 0.1707, 0.8233], ["O", 0.7085, 0.6384, 0.591], ["O", 0.4054, 0.8782, 0.4795], ["Al", 0.039, 0.964, 0.7273], ["O", 0.156, 0.9428, 0.6907], ["Al", 0.6497, 0.2463, 0.6353], ["Al", 0.7847, 0.4029, 0.7178], ["O", 0.5104, 0.7377, 0.9451], ["O", 0.34, 0.1463, 0.6984], ["O", 0.1179, 0.0972, 0.482], ["Al", 0.3512, 0.5534, 0.8662], ["Al", 0.4283, 0.785, 0.7482], ["Al", 0.9107, 0.3199, 0.8021], ["O", 0.2742, 0.6607, 0.9061], ["O", 0.6785, 0.3161, 0.691], ["O", 0.1729, 0.8191, 0.5916], ["O", 0.8935, 0.6569, 0.7335], ["O", 0.6592, 0.1469, 0.5797], ["Al", 0.0408, 0.163, 0.6054], ["Al", 0.7787, 0.8603, 0.7102], ["Al", 0.5896, 0.1863, 0.533], ["Al", 0.2724, 0.9399, 0.5933], ["O", 0.6437, 0.5003, 0.8599], ["O", 0.298, 0.4343, 0.5597], ["Al", 0.37, 0.0559, 0.9089], ["Dy", 0.2523, 0.5492, 0.7578], ["O", 0.6447, 0.8879, 0.8881], ["Al", 0.0858, 0.4222, 0.5637], ["Al", 0.3493, 0.2614, 0.7383], ["O", 0.483, 0.5175, 0.5916], ["Al", 0.5978, 0.7348, 0.8956], ["O", 0.6981, 0.2628, 0.5041], ["O", 0.9067, 0.3508, 0.7464], ["O", 0.3034, 0.2291, 0.9401], ["O", 0.4795, 0.0594, 0.8339], ["O", 0.1606, 0.0633, 0.6026], ["Al", 0.0468, 0.8988, 0.8944], ["Dy", 0.825, 0.5577, 0.872], ["Al", 0.6207, 0.5342, 0.6157], ["O", 0.3762, 0.9068, 0.8835], ["Al", 0.3703, 0.3654, 0.5166], ["O", 0.9072, 0.1728, 0.8282], ["Al", 0.7619, 0.7838, 0.5784], ["O", 0.8748, 0.3817, 0.4797], ["Dy", 0.0193, 0.8819, 0.6304], ["O", 0.1275, 0.6397, 0.8011], ["O", 0.0708, 0.4962, 0.512], ["O", 0.4258, 0.4521, 0.9041], ["Al", 0.4291, 0.9397, 0.5323], ["O", 0.694, 0.5099, 0.7431], ["O", 0.2434, 0.3664, 0.7294], ["O", 0.711, 0.1494, 0.8792], ["O", 0.8948, 0.9334, 0.8905], ["O", 0.24, 0.7098, 0.5118], ["O", 0.0969, 0.5142, 0.6959], ["O", 0.5098, 0.3024, 0.8439], ["O", 0.251, 0.9436, 0.804], ["O", 0.7737, 0.8344, 0.7682], ["Al", 0.0456, 0.6691, 0.847], ["Al", 0.1531, 0.57, 0.9207], ["Al", 0.4165, 0.3715, 0.5942], ["O", 0.0332, 0.8526, 0.7696], ["O", 0.0145, 0.2654, 0.648], ["O", 0.0149, 0.6043, 0.8975], ["O", 0.0885, 0.046, 0.8853], ["O", 0.3622, 0.9998, 0.6375], ["Al", 0.2396, 0.1665, 0.5622], ["O", 0.6409, 0.3267, 0.9296], ["O", 0.2921, 0.1401, 0.869], ["O", 0.8674, 0.462, 0.6727], ["Al", 0.1713, 0.1625, 0.9188], ["O", 0.0825, 0.265, 0.889], ["O", 0.3578, 0.8553, 0.98], ["Al", 0.9052, 0.7521, 0.776], ["O", 0.4189, 0.4414, 0.4738], ["O", 0.9144, 0.9217, 0.6953], ["Al", 0.6084, 0.0295, 0.866], ["O", 0.282, 0.2405, 0.5081], ["O", 0.5603, 0.1161, 0.6519], ["O", 0.8102, 0.8604, 0.9734], ["O", 0.7195, 0.9195, 0.61], ["Al", 0.6333, 0.6299, 0.7119], ["O", 0.3349, 0.2296, 0.6023], ["O", 0.8001, 0.2037, 0.6356], ["O", 0.3136, 0.0308, 0.5476], ["O", 0.1172, 0.6261, 0.9795], ["O", 0.0854, 0.3135, 0.801], ["Al", 0.3929, 0.9336, 0.8251], ["O", 0.5808, 0.536, 0.6706]]}, "structure_after_r2scan": {"lattice_angstrom": [[11.361, 0.0, 0.0], [0.0, 11.361, 0.0], [0.0, 0.0, 31.108]], "sites_fractional": [["Ge", 0.021, 0.9738, 0.4585], ["Ge", 0.2117, 0.1966, 0.4566], ["Ge", 0.9893, 0.4691, 0.4634], ["Ge", 0.2809, 0.7592, 0.4607], ["Ge", 0.5001, 0.983, 0.4518], ["Ge", 0.7689, 0.2687, 0.454], ["Ge", 0.5311, 0.5093, 0.4508], ["Ge", 0.751, 0.6884, 0.4864], ["Ge", 0.1237, 0.363, 0.4133], ["Ge", 0.3742, 0.1202, 0.4106], ["Ge", 0.1416, 0.8641, 0.4096], ["Ge", 0.3926, 0.6323, 0.4109], ["Ge", 0.6373, 0.3736, 0.4053], ["Ge", 0.8797, 0.1079, 0.4166], ["Ge", 0.6485, 0.8567, 0.4161], ["Ge", 0.8773, 0.626, 0.4188], ["Ge", 0.9958, 0.2428, 0.3674], ["Ge", 0.2526, 0.9976, 0.3641], ["Ge", 0.0003, 0.7468, 0.3676], ["Ge", 0.2535, 0.4998, 0.3691], ["Ge", 0.4998, 0.2495, 0.3655], ["Ge", 0.7484, 0.9972, 0.3675], ["Ge", 0.5085, 0.7606, 0.3653], ["Ge", 0.7593, 0.5081, 0.3652], ["Ge", 0.125, 0.125, 0.3196], ["Ge", 0.375, 0.375, 0.3196], ["Ge", 0.125, 0.625, 0.3196], ["Ge", 0.375, 0.875, 0.3196], ["Ge", 0.625, 0.125, 0.3196], ["Ge", 0.875, 0.375, 0.3196], ["Ge", 0.625, 0.625, 0.3196], ["Ge", 0.875, 0.875, 0.3196], ["Ge", 0.0, 0.0, 0.2739], ["Ge", 0.25, 0.25, 0.2739], ["Ge", 0.0, 0.5, 0.2739], ["Ge", 0.25, 0.75, 0.2739], ["Ge", 0.5, 0.0, 0.2739], ["Ge", 0.75, 0.25, 0.2739], ["Ge", 0.5, 0.5, 0.2739], ["Ge", 0.75, 0.75, 0.2739], ["Ge", 0.125, 0.375, 0.2283], ["Ge", 0.375, 0.125, 0.2283], ["Ge", 0.125, 0.875, 0.2283], ["Ge", 0.375, 0.625, 0.2283], ["Ge", 0.625, 0.375, 0.2283], ["Ge", 0.875, 0.125, 0.2283], ["Ge", 0.625, 0.875, 0.2283], ["Ge", 0.875, 0.625, 0.2283], ["Ge", 0.0, 0.25, 0.1826], ["Ge", 0.25, 0.0, 0.1826], ["Ge", 0.0, 0.75, 0.1826], ["Ge", 0.25, 0.5, 0.1826], ["Ge", 0.5, 0.25, 0.1826], ["Ge", 0.75, 0.0, 0.1826], ["Ge", 0.5, 0.75, 0.1826], ["Ge", 0.75, 0.5, 0.1826], ["Ge", 0.125, 0.125, 0.137], ["Ge", 0.375, 0.375, 0.137], ["Ge", 0.125, 0.625, 0.137], ["Ge", 0.375, 0.875, 0.137], ["Ge", 0.625, 0.125, 0.137], ["Ge", 0.875, 0.375, 0.137], ["Ge", 0.625, 0.625, 0.137], ["Ge", 0.875, 0.875, 0.137], ["Ge", 0.0025, 0.9981, 0.0914], ["Ge", 0.2412, 0.2513, 0.0905], ["Ge", 0.985, 0.5107, 0.0899], ["Ge", 0.2507, 0.7503, 0.0906], ["Ge", 0.4922, 0.005, 0.0922], ["Ge", 0.7507, 0.2513, 0.0915], ["Ge", 0.5056, 0.4992, 0.0899], ["Ge", 0.7481, 0.751, 0.0874], ["Ge", 0.1008, 0.3706, 0.047], ["Ge", 0.3672, 0.126, 0.0457], ["Ge", 0.1204, 0.8717, 0.044], ["Ge", 0.374, 0.6211, 0.0442], ["Ge", 0.6592, 0.4013, 0.0452], ["Ge", 0.8713, 0.1172, 0.0474], ["Ge", 0.6162, 0.8864, 0.0446], ["Ge", 0.8502, 0.614, 0.0357], ["Ge", 0.975, 0.2451, 0.9974], ["Ge", 0.2638, 0.9759, 0.9978], ["Ge", 0.0083, 0.7484, 0.9916], ["Ge", 0.208, 0.5199, 0.0081], ["Ge", 0.5062, 0.2701, 0.0184], ["Ge", 0.7551, 0.9919, 0.9976], ["Ge", 0.4767, 0.77, 0.0001], ["Ge", 0.7426, 0.4203, 0.9632], ["Al", 0.2942, 0.9822, 0.6906], ["O", 0.735, 0.7023, 0.9058], ["O", 0.5922, 0.1669, 0.9901], ["O", 0.3083, 0.1966, 0.7879], ["O", 0.2802, 0.6353, 0.6476], ["O", 0.218, 0.4585, 0.9547], ["Al", 0.37, 0.7686, 0.9123], ["O", 0.4065, 0.8852, 0.7076], ["O", 0.4969, 0.6492, 0.7435], ["Al", 0.9458, 0.5908, 0.6905], ["O", 0.1163, 0.5571, 0.5917], ["O", 0.4558, 0.6874, 0.8696], ["O", 0.6571, 0.9539, 0.7183], ["O", 0.0971, 0.7993, 0.8532], ["O", 0.042, 0.1559, 0.9583], ["Dy", 0.5572, 0.9232, 0.6597], ["Al", 0.3419, 0.3689, 0.9441], ["Al", 0.1595, 0.8019, 0.7962], ["O", 0.468, 0.3503, 0.7383], ["O", 0.6733, 0.7494, 0.6839], ["Al", 0.4044, 0.155, 0.6452], ["Al", 0.7747, 0.8535, 0.9148], ["O", 0.677, 0.0341, 0.8107], ["Dy", 0.1279, 0.1203, 0.8157], ["O", 0.045, 0.8255, 0.9448], ["O", 0.7606, 0.0755, 0.9489], ["O", 0.1839, 0.4847, 0.8697], ["O", 0.4951, 0.8651, 0.7898], ["Dy", 0.0653, 0.2883, 0.7194], ["Al", 0.5515, 0.3899, 0.8846], ["Al", 0.885, 0.342, 0.633], ["O", 0.7036, 0.7985, 0.5215], ["O", 0.2772, 0.7401, 0.7642], ["Al", 0.0815, 0.3784, 0.8507], ["Al", 0.3946, 0.1919, 0.8335], ["O", 0.6404, 0.5645, 0.4887], ["Al", 0.6348, 0.1659, 0.9353], ["Al", 0.1338, 0.5998, 0.6481], ["O", 0.5141, 0.0829, 0.9139], ["O", 0.3976, 0.8359, 0.5735], ["O", 0.4767, 0.2973, 0.5457], ["O", 0.8906, 0.6737, 0.8265], ["O", 0.0572, 0.1016, 0.748], ["O", 0.0089, 0.6921, 0.6543], ["O", 0.4283, 0.3807, 0.9898], ["O", 0.9276, 0.4033, 0.5825], ["Al", 0.5351, 0.3898, 0.6901], ["O", 0.3682, 0.5149, 0.8117], ["O", 0.1, 0.2548, 0.5669], ["O", 0.4734, 0.3179, 0.6446], ["Dy", 0.7747, 0.4559, 0.5448], ["O", 0.8635, 0.6134, 0.5165], ["O", 0.5218, 0.0434, 0.5076], ["O", 0.9945, 0.865, 0.4959], ["O", 0.9026, 0.7878, 0.5821], ["Dy", 0.0349, 0.7135, 0.5409], ["Dy", 0.9086, 0.1292, 0.8989], ["O", 0.7317, 0.3107, 0.8009], ["O", 0.6751, 0.3938, 0.6028], ["Dy", 0.5526, 0.4542, 0.7927], ["O", 0.9238, 0.0486, 0.5984], ["Al", 0.6398, 0.9259, 0.7736], ["Dy", 0.3125, 0.6441, 0.5813], ["O", 0.8629, 0.3111, 0.9633], ["O", 0.2418, 0.02, 0.944], ["O", 0.9301, 0.4201, 0.8444], ["Al", 0.7718, 0.0675, 0.6029], ["Al", 0.7411, 0.1703, 0.8225], ["O", 0.6944, 0.6351, 0.5888], ["O", 0.3956, 0.8758, 0.4779], ["Al", 0.0298, 0.9591, 0.7272], ["O", 0.1473, 0.9391, 0.6902], ["Al", 0.6435, 0.2493, 0.6332], ["Al", 0.7743, 0.3996, 0.7168], ["O", 0.5055, 0.7331, 0.9447], ["O", 0.3349, 0.1409, 0.6984], ["O", 0.113, 0.092, 0.4783], ["Al", 0.342, 0.5545, 0.8662], ["Al", 0.4183, 0.7803, 0.749], ["Al", 0.8993, 0.3193, 0.8013], ["O", 0.2652, 0.6587, 0.9068], ["O", 0.6692, 0.315, 0.6886], ["O", 0.1604, 0.8159, 0.59], ["O", 0.8747, 0.6778, 0.7283], ["O", 0.6565, 0.146, 0.577], ["Al", 0.0338, 0.1569, 0.6065], ["Al", 0.7764, 0.8392, 0.7121], ["Al", 0.5789, 0.1843, 0.5324], ["Al", 0.263, 0.935, 0.5933], ["O", 0.6322, 0.4996, 0.8582], ["O", 0.2779, 0.4235, 0.5594], ["Al", 0.3637, 0.0514, 0.9087], ["Dy", 0.2398, 0.5459, 0.7579], ["O", 0.6346, 0.8861, 0.8865], ["Al", 0.0906, 0.4179, 0.564], ["Al", 0.3411, 0.2577, 0.7381], ["O", 0.4622, 0.5147, 0.5902], ["Al", 0.5876, 0.7328, 0.8941], ["O", 0.6799, 0.2592, 0.4999], ["O", 0.8964, 0.3488, 0.7452], ["O", 0.2928, 0.2286, 0.9398], ["O", 0.4689, 0.0559, 0.8335], ["O", 0.1518, 0.0567, 0.6023], ["Al", 0.0375, 0.891, 0.8937], ["Dy", 0.8146, 0.5516, 0.8732], ["Al", 0.6019, 0.5323, 0.6133], ["O", 0.3683, 0.9032, 0.8838], ["Al", 0.3582, 0.3614, 0.5164], ["O", 0.8978, 0.1714, 0.8269], ["Al", 0.7494, 0.7825, 0.5776], ["O", 0.8663, 0.3757, 0.4797], ["Dy", 0.0075, 0.8788, 0.6306], ["O", 0.1113, 0.6342, 0.7986], ["O", 0.0666, 0.4871, 0.5116], ["O", 0.4151, 0.4485, 0.9025], ["Al", 0.4168, 0.9353, 0.5316], ["O", 0.6827, 0.5073, 0.7407], ["O", 0.2365, 0.3631, 0.7272], ["O", 0.7022, 0.1474, 0.8779], ["O", 0.8861, 0.9277, 0.8885], ["O", 0.2287, 0.7063, 0.5091], ["O", 0.0862, 0.5203, 0.6969], ["O", 0.4999, 0.3006, 0.8421], ["O", 0.2407, 0.9395, 0.8048], ["O", 0.7639, 0.8295, 0.7712], ["Al", 0.0366, 0.6564, 0.8468], ["Al", 0.1437, 0.5688, 0.9213], ["Al", 0.4025, 0.3656, 0.5945], ["O", 0.0236, 0.8496, 0.77], ["O", 0.0138, 0.259, 0.6498], ["O", 0.0038, 0.6, 0.8987], ["O", 0.0807, 0.0378, 0.8844], ["O", 0.3552, 0.9947, 0.6371], ["Al", 0.2297, 0.1606, 0.5625], ["O", 0.6347, 0.3258, 0.9274], ["O", 0.2845, 0.1352, 0.8691], ["O", 0.8589, 0.4612, 0.6721], ["Al", 0.1646, 0.1584, 0.9174], ["O", 0.0789, 0.2553, 0.8835], ["O", 0.3525, 0.8513, 0.9774], ["Al", 0.8971, 0.7497, 0.7776], ["O", 0.4096, 0.4371, 0.4737], ["O", 0.9053, 0.9161, 0.6952], ["Al", 0.5989, 0.0281, 0.865], ["O", 0.2715, 0.2358, 0.5073], ["O", 0.5564, 0.1151, 0.6491], ["O", 0.7951, 0.8581, 0.9714], ["O", 0.708, 0.9181, 0.6082], ["Al", 0.6172, 0.6252, 0.71], ["O", 0.3253, 0.2229, 0.6022], ["O", 0.7953, 0.2093, 0.6327], ["O", 0.3019, 0.0261, 0.5466], ["O", 0.1114, 0.6242, 0.9798], ["O", 0.0758, 0.3127, 0.7981], ["Al", 0.3832, 0.9288, 0.8255], ["O", 0.5653, 0.5317, 0.6687]]}, "definitions": "The barrier for holes is the channel's valence edge less the insulator's, and that for electrons is the insulator's conduction edge less the channel's. By our own rule, the glass's valence edge passes over one filled level for every 20 anions, which in oxides usually puts it 0.2 to 0.7 eV under the highest, and with nitrogen can put it further. Its conduction edge passes over up to as many empty levels that are spread over fewer than ten atoms.", "run_times": ["r²SCAN and HSE06 on the channel's crystal in our DFT code (8 atoms): 44 s on 16 vCPUs (Intel Xeon).", "melt, quench and vibrations of the glass with PET-MAD, 6 runs (115 atoms): 1,027 to 2,901 s each on 4 vCPUs (AMD EPYC, Intel Xeon).", "r²SCAN relaxation of the glass in our DFT code, 6 runs (115 atoms): 144 to 357 s each on 16 vCPUs (AMD EPYC, Intel Xeon).", "levels of the glass in our DFT code, once with HSE06 and twice with dielectric-dependent PBE0, 6 runs (115 atoms): 161 to 325 s each on 16 vCPUs (AMD EPYC, Intel Xeon).", "melt and quench of the insulator on the channel with PET-MAD, 10 runs (244 atoms): 864 to 1,401 s each on 16 vCPUs (AMD EPYC).", "r²SCAN relaxation of the stack in our DFT code, 10 runs (244 atoms): 256 to 697 s each on 16 vCPUs (AMD EPYC, Intel Xeon)."]}